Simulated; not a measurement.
{"formula": "Zr6C3N2", "space_group": "C2/m", "property": "surface energy and work function", "of": {"face": "(1 3 1)", "termination": "Zr6C3N2, with Zr6C3N2 at 2.33 Å beneath it as cut"}, "method": {"name": "r²SCAN on a slab", "program": "dft", "known_error": "In our r²SCAN tests, work functions were 0.2 eV too low on average and up to 0.7 (37 faces of 16 crystals), and five elements' mean surface energies within 21% of measurement; compounds' are untested."}, "notes": ["The surface stress is rough: in our test on one face of a metal, it went from 0.8 to 1.9 N/m with the mesh and the thickness.", "The slab is bare and stoichiometric. A learned potential (PET-OMat) chose its cut and starting positions, from which r²SCAN relaxed it. A reconstruction may have been missed, and no other thickness was tried."], "structure": {"cell": {"a": 5.738, "b": 9.908, "c": 5.7, "beta": 109.64}, "sites": [["Zr", "4i", 0.2384, 0, 0.7628], ["Zr", "8j", 0.24, 0.1748, 0.2466], ["C", "2a", 0, 0, 0], ["C", "4g", 0, 0.3325, 0], ["N", "4h", 0, 0.167, 0.5]], "relaxed_in": "r²SCAN", "starting_structure": "a guess, made by putting other elements into another crystal's structure, and relaxing or resizing it with learned potentials", "slab": {"atoms": 55, "thickness_A": 11.7, "surface_cell": {"a": 7.37, "b": 9.35, "gamma": 71.8}}}, "values": {"surface_energy_J_per_m2": 1.78, "work_function_eV": 3.1, "tensile_surface_stress_averaged_over_directions_N_per_m": 3.1, "outer_atoms_move_out_from_slab_middle_A": {"Zr": -0.08, "C": -0.01, "N": 0.02}}, "ground_state": {"method": "r²SCAN", "program": "dft", "energy_above_hull_meV_per_atom": 0, "magnetic_order": "none"}, "notes_on_the_results": {"notes": ["The cut breaks 36.7 Zr–Zr (3.21 to 3.47 Å), 9.2 Zr–C (2.24 to 2.36 Å) and 6.1 Zr–N (2.31 to 2.34 Å) bonds per nm², for the two new faces together."]}, "run_times": {"this_property": ["The learned potential PET-OMat, first guess at the structure, which DFT may not use (11 atoms): 18 s on 4 vCPUs (AMD EPYC).", "The learned potential PET-OMat, screening and relaxations of candidate slabs, 3 runs (at most 112 atoms): from 32 s (1 face) to 4.0 min (17 faces) on 16 vCPUs, summing to 5.2 min.", "r²SCAN relaxation in a fixed cell, 4 runs (cell with vacuum): from 17 s (22 atoms, 49 k-points, 4 steps) to 53 s (55 atoms, 24 k-points, 5 steps) on 16 vCPUs (AMD EPYC), summing to 2.3 min.", "r²SCAN single point, 7 runs: from 16 s (11 atoms, 1,300 k-points) to 67 s (55 atoms, 48 k-points, cell with vacuum) on 16 vCPUs (AMD EPYC), summing to 4.8 min.", "Together these used 3.3 vCPU-hours.", "These runs were for 4 cuts of its faces together."]}}